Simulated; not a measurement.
{"formula": "Ni", "space_group": "Fm-3m", "property": "surface energy and work function", "of": {"face": "(1 0 0)", "termination": "Ni, with Ni at 1.74 Å beneath it as cut"}, "method": {"name": "r²SCAN on a slab", "program": "dft", "known_error": "In our r²SCAN tests on four faces of Fe and Ni, work functions were 0.25 to 1.0 eV too low, and Fe's mean surface energy matched measurement; other magnets' are untested."}, "notes": ["The slab was started in the crystal's magnetic order, and no other was tried at the face.", "The surface stress is rough: in our test on one face of a metal, it went from 0.8 to 1.9 N/m with the mesh and the thickness.", "The moments are sizes, for each element's outermost atoms, however deep those lie. Each is within a sphere whose radius is about 0.4 of its atom's shortest bond, so a change in that bond at the face changes the value by that alone.", "The cut breaks 66.1 Ni–Ni (2.46 Å) bonds per nm², for the two new faces together.", "The slab is bare and stoichiometric. A learned potential (PET-OMat) chose its cut and starting positions, from which r²SCAN relaxed it. A reconstruction may have been missed, and no other thickness was tried.", "The remaining notes are on the crystal's structure and ground state.", "r²SCAN can give a metal moments that are too large, or that the real one lacks, and can choose the wrong order."], "caution": "The crystal's structure or ground state is in some doubt; see the notes after the results.", "values": {"surface_energy_J_per_m2": 2.56, "work_function_eV": 4.96, "tensile_surface_stress_averaged_over_directions_N_per_m": 2.2, "outer_atoms_move_out_from_slab_middle_A": {"Ni": -0.06}, "moment_within_spheres_of_topmost_atoms_μB": {"Ni": 0.86}, "their_moment_within_spheres_in_the_crystal_μB": {"Ni": 0.81}}, "measured": ["The measured work function is 5.15 ± 0.1 eV, at room temperature, by photoelectric yield, on a polycrystalline film (Eastman, Physical Review B, 1970).", "The measured work function is 5.22 eV, of the clean (100) face, by photoelectric measurement, on a single crystal (Farnsworth and Madden, Journal of Applied Physics, 1961).", "The measured work function is 5.36 eV, on the (111) face, on a single crystal (quoted by Tran et al., arXiv:1902.07811, 2019).", "A measured value depends on the face, and on how clean and flat the surface was.", "Measured on Ni (Fm-3m): mean surface energy 1.9 J/m² (at high temperature, weighted wire creep).", "Measured on Ni (Fm-3m): mean surface energy 2.28 J/m² (crystal-vapor).", "Measured on Ni (fcc, Fm-3m): mean surface energy 1.8 J/m².", "Measured: work function 4.9 eV ((100) face).", "Measured: work function 5.3 eV ((100) face, clean metal, UV photoelectron spectroscopy).", "Measured: work function 5.22 eV (fcc, single crystal, (100) face, photoemission)."], "structure": {"cell": {"a": 3.478}, "sites": [["Ni", "4a", 0, 0, 0]], "relaxed_in": "r²SCAN", "starting_structure": "a calculated one from the Open Quantum Materials Database", "slab": {"atoms": 8, "thickness_A": 13.9, "surface_cell": {"a": 2.46, "b": 2.46, "gamma": 90.0}}}, "ground_state": {"method": "r²SCAN", "program": "dft", "energy_above_hull_meV_per_atom": 0, "magnetic_order": "ferromagnetic"}, "notes_on_the_results": {"notes": ["The remaining notes are on the crystal's structure and ground state.", "The crystal's relaxation began in space group Im-3m with 1 atom in the primitive cell, and didn't keep that symmetry.", "Only estimates put some other structures of this formula higher, so one may still be lower. They rest partly on a stored DFT result in the DFT code's r²SCAN, and partly on a structure that a learned potential relaxed, and DFT didn't."]}, "run_times": {"this_property": ["The learned potential PET-OMat, first guess at the structure, which DFT may not use (4 atoms): 7 s on 4 vCPUs (AMD EPYC).", "The learned potential PET-OMat, screening and relaxations of candidate slabs, 3 runs (at most 96 atoms): from 18 s (1 face) to 50 s (7 faces) on 16 vCPUs (AMD EPYC), summing to 99 s.", "r²SCAN relaxation in a fixed cell, 4 runs (spin-polarised, cell with vacuum): from 23 s (8 atoms, 225 k-points, 4 steps) to 86 s (20 atoms, 90 k-points, 9 steps) on 16 vCPUs (AMD EPYC), summing to 3.2 min.", "r²SCAN single point, 3 runs (spin-polarised, cell with vacuum): from 42 s (20 atoms, 176 k-points) to 94 s (24 atoms, 154 k-points) on 16 vCPUs (AMD EPYC), summing to 3.6 min.", "r²SCAN single point, 4 runs (spin-polarised): from 34 s (4 atoms, 4,840 k-points) to 83 s (4 atoms, 5,082 k-points) on 4 vCPUs (AMD EPYC), summing to 3.6 min.", "Together these used 2.5 vCPU-hours.", "These runs were for 4 cuts of its faces together."]}}